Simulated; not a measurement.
{"formula": "KMgZnBr5", "space_group": "C2/c", "property": "relaxed structure and formation energy", "method": {"name": "r²SCAN+rVV10", "program": "dft"}, "notes": ["A learned potential took the relaxation's first steps, and DFT finished it. No distortion of lower symmetry was looked for, except any that an order of spins or orbitals brings, so the crystal may be unstable against one.", "The hull is built from a list of measured and predicted phases of these elements, in the same method. Most of those were relaxed by a learned potential and then loosely by DFT, which in a few left the potential's cell as it was.", "A label such as Br1 counts that element's sites, in the structure's order.", "The formation energy is relative to bcc K, hcp Mg, hcp Zn and solid Br₂.", "Our list of phases has no other structure of this formula, so none was compared.", "The gap of a halide in r²SCAN+rVV10 is typically 25 to 35% too narrow, by our tests."], "structure": {"cell": {"a": 8.996, "b": 11.885, "c": 9.555, "beta": 112.12}, "sites": [["K", "4e", 0, 0.3493, 0.25], ["Mg", "4a", 0, 0, 0], ["Zn", "4e", 0, 0.6857, 0.25], ["Br", "4e", 0, 0.0779, 0.25], ["Br", "8f", 0.1213, 0.2041, 0.6115], ["Br", "8f", 0.1885, 0.4296, 0.9468]], "relaxed_in": "r²SCAN+rVV10", "before_relaxation": {"source": "a calculated one from the Alexandria database", "space_group": "C2/c", "cell": {"a": 9.269, "b": 12.176, "c": 9.815, "beta": 113.2}, "sites": [["K", "4e", 0, 0.3439, 0.25], ["Mg", "4a", 0, 0, 0], ["Zn", "4e", 0, 0.6871, 0.25], ["Br", "4e", 0, 0.0737, 0.25], ["Br", "8f", 0.114, 0.2038, 0.609], ["Br", "8f", 0.19, 0.4328, 0.9371]]}}, "values": {"formation_energy_eV_per_atom": -1.504, "energy_above_hull_meV_per_atom": 26, "cohesive_energy_eV_per_atom": 2.98, "band_gap_eV": 4.15, "gap_is_direct": true, "least_direct_gap_eV": 4.15, "density_g_per_cm3": 3.71, "volume_Å3_per_atom": 29.57, "magnetic_order": "none", "dimensions_of_bonding": 3, "is_polar": false, "nearest_neighbours_Å": {"Zn–Br": 2.4, "Mg–Br": 2.56, "K–Br": 3.22}, "neighbours": {"K": "9 Br at 3.22 to 3.99 Å and 1 Zn at 4.00 Å", "Mg": "6 Br (2 at 2.56, 2 at 2.71 and 2 at 2.78 Å) [MgBr₆ octahedron, angles 84 to 96°]", "Zn": "4 Br (2 at 2.40 and 2 at 2.43 Å) [ZnBr₄ tetrahedron, angles 102 to 114°]", "Br1": "2 Mg at 2.56 Å (138° apart) and 1 K at 3.22 Å", "Br2": "1 Zn at 2.40 Å, 1 Mg at 2.71 Å and 2 K at 3.22 and 3.64 Å", "Br3": "1 Zn at 2.43 Å, 1 Mg at 2.78 Å and 2 K at 3.30 and 3.99 Å"}, "lowest_mixture_of_other_formulas": [{"formula": "K2ZnBr4", "space_group": "P2_1", "share_of_atoms": 0.438, "formation_energy_eV_per_atom": -1.598, "structure_is_from": "the Materials Project"}, {"formula": "MgBr2", "space_group": "P-3m1", "share_of_atoms": 0.375, "formation_energy_eV_per_atom": -1.71, "structure_is_from": "the Materials Project"}, {"formula": "ZnBr2", "space_group": "I4_1/acd", "share_of_atoms": 0.188, "formation_energy_eV_per_atom": -1.011, "structure_is_from": "the Materials Project"}], "energy_above_that_mixture_meV_per_atom": 26}, "notes_on_the_results": {"notes": ["Through its 6 Br, Mg shares corners with 2 Mg (Mg–Br–Mg 138°) and 4 Zn. Through its 4 Br, Zn shares corners with 4 Mg. That count leaves out K.", "No moments survive from a start with parallel spins.", "The band gap is direct, at Γ."], "on_the_method": {"known_error": "On compounds with a large volume per atom in our tests, it missed measured formation enthalpies by 0.06 eV per atom and volumes by 1.7% on average. Its competing phases and elements may have used any of our builds. Put on one zero, their energies agreed within 0.13 meV per atom in nine of ten, but about one magnetic run in fifty ended in another state."}}, "run_times": {"relaxation_and_ground_state": ["The learned potential PET-MAD, first guess at the structure, which DFT may not use (16 atoms): 9 s on 4 vCPUs (AMD EPYC).", "r²SCAN+rVV10 single point, 2 runs (16 atoms): 12 s (96 k-points) and 16 s (3×3×3 k-mesh, spin-polarised) on 16 vCPUs (Intel Xeon).", "r²SCAN+rVV10 relaxation (16 atoms, 3×3×3 k-mesh, 6 steps): 9 s on 16 vCPUs (Intel Xeon).", "r²SCAN+rVV10 single point with band energies (16 atoms, 3×3×3 k-mesh, bands at 55 k-points): 19 s on 16 vCPUs (Intel Xeon).", "r²SCAN+rVV10 single point with band energies (16 atoms, 3×3×3 k-mesh, bands at 5 k-points): 26 s on 4 vCPUs (Intel Xeon).", "Together these used 17 vCPU-minutes."]}}